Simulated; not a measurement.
{"formula": "NaLiZn2F6", "space_group": "C2/c", "property": "spin–orbit splittings at the band edges", "method": {"name": "r²SCAN with spin–orbit coupling", "program": "dft", "known_error": "In our tests on 11 semiconductors with no atom heavier than tellurium, r²SCAN's split-off energies were typically 5% under the measured ones (in Carrier and Wei, arXiv:cond-mat/0403409), while its gaps are usually too narrow, and its spin splittings have had only one test against measurement (Sakano et al., arXiv:1205.3005)."}, "notes": ["The bands, and so the gap, were made self-consistent with spin–orbit coupling, with no atom moved.", "The crystal has an inversion, which with time reversal keeps every level twofold, so no band's spins are split.", "Coordinates of k are in the reciprocal axes of the conventional cell.", "The remaining notes are on the crystal's structure and ground state.", "The gap of a halide in r²SCAN is typically 25 to 35% too narrow, by our tests."], "values": {"r²SCAN_gap_without_the_coupling_eV": 4.95, "r²SCAN_gap_with_the_coupling_eV": 4.94, "valence_top_at": "near k = (0.67, 0, −0.37)", "conduction_bottom_at": "Γ", "valence_spin_splitting_meV": 0, "valence_spin_splitting_coefficient_α_eV_Å": 0, "conduction_spin_splitting_meV": 0, "conduction_spin_splitting_coefficient_α_eV_Å": 0}, "structure": {"cell": {"a": 9.405, "b": 10.798, "c": 5.834, "beta": 113.08}, "sites": [["Na", "4e", 0, 0.0979, 0.25], ["Li", "4e", 0, 0.8214, 0.25], ["Zn", "8f", 0.1485, 0.4081, 0.1709], ["F", "8f", 0.1007, 0.2443, 0.0635], ["F", "8f", 0.1104, 0.4383, 0.4762], ["F", "8f", 0.1316, 0.0715, 0.6778]], "relaxed_in": "r²SCAN", "starting_structure": "a calculated one from the Alexandria database"}, "ground_state": {"method": "r²SCAN", "program": "dft", "energy_above_hull_meV_per_atom": 84, "magnetic_order": "none"}, "notes_on_the_results": {"notes": ["Without the coupling, neither edge is a threefold level that lies clear of the other bands, so no split-off energy is given."]}, "run_times": {"this_property": ["r²SCAN+SOC single point with band energies (20 atoms, 36 k-points, with a search for the band edges over many further k-points): 19 s on 16 vCPUs (Intel Xeon)."]}}